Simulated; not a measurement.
{"formula": "Hf5AlSn2", "space_group": "I4/mcm", "property": "optical response and colour of a metal", "method": {"name": "r²SCAN", "program": "dft", "known_error": "In our tests on 21 metals, its reflectance near 633 nm missed the measured one by 4 percentage points in the median, but by 19 to 28 in copper, TiN and AuAl₂, and in an earlier test by 38 in VN."}, "notes": ["The spectrum is that of independent particles, without local fields or spin–orbit coupling. The free electrons' damping isn't calculated, but taken as 0.1 eV. The transitions between bands are smeared by 0.1 eV, and their lifetimes, which would smooth peaks and dips, are left out.", "A reflectance is a flat surface's at normal incidence, and the colour is that of its mirror reflection in daylight. They and ε are means over polarisations. The film is free-standing and has that mean ε, and the sunlight is AM1.5G. The sphere is far smaller than the wavelength, and a value for a range is a mean over photon energy.", "The lowest plasmon is taken as the first energy at which ε₁ rises through zero with an ε₂ under 2, or under 5 if that zero is sharp. The strongest peak of energy loss can lie far higher. Over 8 eV ε₁ often grazes zero, so the plasmon can be many eV wide, and another zero could have counted. Its energy hasn't been tested against measurement."], "values": {"unscreened_plasma_energy_of_free_electrons_eV": 2.35, "least_unscreened_plasma_energy_over_polarisations_eV": 1.9, "polarisation_of_plasmon_and_onset": "along c", "lowest_plasmon_eV": 17.94, "interband_onset_eV": null, "reflectance_percent": {"450 nm": 44, "550 nm": 44, "633 nm": 49, "650 nm": 49}, "permittivity_at_633_nm": {"ε1": 0.94, "ε2": 16}, "interband_ε2": {"0.5 eV": 71, "0.75 eV": 50, "1 eV": 28, "1.25 eV": 25, "1.5 eV": 22, "2 eV": 15, "3 eV": 13, "5 eV": 9.9}, "colour_CIELAB": {"L*": 73, "a*": 3, "b*": 1, "C*": 3}, "sunlight_absorbed_by_an_opaque_piece_percent": 47, "daylight_through_a_10_nm_film_percent": 31, "width_of_hyperbolic_range_eV": 0.0, "absorption_of_a_small_sphere_in_water_um2_per_um3": {"400 to 700 nm": 16, "700 to 1350 nm": 6.0}, "mean_interband_ε2_from_800_to_2500_nm": 37}, "structure": {"cell": {"a": 11.034, "c": 5.516}, "sites": [["Hf", "4b", 0, 0.5, 0.25], ["Hf", "16k", 0.0759, 0.2158, 0], ["Al", "4a", 0, 0, 0.25], ["Sn", "8h", 0.1647, 0.6647, 0]], "relaxed_in": "r²SCAN", "starting_structure": "a calculated one from the Materials Cloud three-dimensional crystals database, as copied in the data set Massive Atomic Diversity"}, "ground_state": {"method": "r²SCAN", "program": "dft", "energy_above_hull_meV_per_atom": 0, "magnetic_order": "none"}, "notes_on_the_results": {"notes": ["The free electrons' plasma energy is 2.35 eV (1.9 across c and 3.0 along c). The plasmon is given for light polarised along c, where the crystal conducts best. That polarisation's ε₁ first rises through zero at 1.88 eV, but with an ε₂ of 13 that is too damped to count as a plasmon. The lowest zero that is sharp, or has little loss, is the plasmon at 17.94 eV.", "Up to 8 eV, the mean ε₂ of the transitions between bands has a local peak of 11 at 6.6 eV. For light polarised along c, the ε₂ of the transitions between bands is already over 1 at 0.3 eV, the lowest energy that is looked at, so no onset is given. A clear window, in which it stays under 1 just above the plasmon, is looked for only where the plasmon lies under 5 eV.", "At 633 nm, depending on the polarisation, it reflects 50% across c and 45% along c, a contrast of 5 points.", "The absorption of a small sphere of it in water has no strong, clear peak between 0.5 and 5 eV, but rises to 45 μm² per μm³ by 5 eV. The sphere's plasmon needs ε₁ near −3.5 and a small ε₂.", "From 4.10 eV to 5.47 eV, ε₁ is negative for one polarisation and positive for another, and that is the widest of several such stretches. But to count as hyperbolic it has to be larger in size than ε₂ in both, and no such range is 0.05 eV wide. Within that stretch it comes nearest at 5.06 eV, where ε is 1.5 + 9.6i across c and −1.6 + 9.9i along c."]}, "run_times": {"this_property": ["r²SCAN single point with independent-particle optics (16 atoms, 180 k-points, 146 empty bands): 69 min on 4 vCPUs (AMD EPYC)."]}}